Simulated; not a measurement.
{"formula": "Li2Mg2IrAuIn2", "space_group": "P-4m2", "property": "Bader charges", "method": {"name": "r²SCAN, with Bader's analysis of the density", "program": "our DFT code", "known_error": "In our tests on over 100 crystals, our DFT code's and VASP's mean charges of an element differed by 0.01 e in the median, and by about 0.3 e at most, in perchlorates, where our DFT code's match a calculation with all the electrons."}, "notes": ["A Bader charge is not an oxidation state: in a salt it's usually smaller, and in an alloy it also counts how the atoms share the space.", "Our own script averages the atoms' charges, and gives any maximum of the density on a bond between two like atoms of a non-metal or metalloid to those atoms.", "Electrons between the atoms, as in an electride, count as an atom's unless the density has a maximum there.", "The values leave out spin–orbit coupling."], "structure": {"cell": {"a": 4.575, "c": 6.55}, "sites": [["Li", "1a", 0, 0, 0], ["Li", "1c", 0.5, 0.5, 0.5], ["Mg", "2g", 0, 0.5, 0.2388], ["Ir", "1b", 0.5, 0.5, 0], ["Au", "1d", 0, 0, 0.5], ["In", "2g", 0, 0.5, 0.7653]], "relaxed_in": "r²SCAN", "starting_structure": "a calculated one from the Open Quantum Materials Database"}, "values": {"mean_charges_e": {"Li": 0.85, "Mg": 1.54, "Ir": -2.58, "Au": -2.02, "In": -0.09}, "mean_basin_volumes_Å3": {"Li": 3.6, "Mg": 6.5, "Ir": 35.0, "Au": 34.4, "In": 23.8}}, "ground_state": {"method": "r²SCAN", "program": "our DFT code", "energy_above_hull_meV_per_atom": 0, "magnetic_order": "none"}, "run_times": {"this_property": ["Our DFT code, r²SCAN single point with Bader charges (8 atoms, 640 k-points): 37 s on 4 vCPUs (Intel Xeon)."]}}